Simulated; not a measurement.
{"series": "A surface atom hands back one end group and leaves with two (the surface: Si(111), with one H on each top Si atom; the site: 1; the atom's end groups: HX₂; the atom's bonds to the solid: 1; the added atom: Ge; the group that moves: X)", "what_changes": "the halogen X", "about": "These values are gathered from the members' own records, and the series may have further members that aren't given here. A pair of members is compared in the methods that have both. The methods disagree on it if two put it in opposite orders, each by more than any stated margin, and it's otherwise too close to tell if one is within that margin. Signs are counted likewise. A percentage is null where the mean size is within the margin. Agreement between methods doesn't show that they're right.", "quantities": [{"quantity": "the barrier from the lowest earlier minimum on the surface to the saddle, in eV", "methods_and_checks": [{"for": ["F"], "about": "Plane-wave PAW DFT on slabs in the DFT code, with no zero-point terms. A learned potential proposed the structures, r²SCAN+rVV10 converged them, and any other method is a single point on those. Against seven measured activation energies of eliminations from silanes, halodisilanes and germanes in the gas, r²SCAN+rVV10 with zero-point terms was off by 0.18 eV on average (8%), and missed our mark on the changes between like reactions (0.28 eV off, or about 100% of their mean size). On those molecules ωB97M-V (7%) and CCSD(T) (5%) met our marks. Taking SiF₂, SiCl₂, GeCl₂ or GeBr₂ out of a whole dimer on a perfect (100) terrace needed about twice the energy that their measured desorption temperatures imply (2.1 eV or 93% more, for an assumed prefactor of 10¹⁴ per second), which missed our mark, so a real face probably loses them by another route. RPBE has no dispersion term, so can put a state that dispersion binds, as it does a large adsorbed molecule, far too high. The methods' agreement is therefore also counted without it. A value “on a cluster” is a hybrid's on the slab, corrected to the named method on a cluster that is cut from it, and so isn't independent of that hybrid's."}, {"for": ["Cl"], "about": "Plane-wave PAW DFT on slabs in the DFT code, with no zero-point terms. A learned potential proposed the structures, r²SCAN+rVV10 converged them, and any other method is a single point on those. Against seven measured activation energies of eliminations from silanes, halodisilanes and germanes in the gas, r²SCAN+rVV10 with zero-point terms was off by 0.18 eV on average (8%), and missed our mark on the changes between like reactions (0.28 eV off, or about 100% of their mean size). On those molecules ωB97M-V (7%) and CCSD(T) (5%) met our marks. Taking SiF₂, SiCl₂, GeCl₂ or GeBr₂ out of a whole dimer on a perfect (100) terrace needed about twice the energy that their measured desorption temperatures imply (2.1 eV or 93% more, for an assumed prefactor of 10¹⁴ per second), which missed our mark, so a real face probably loses them by another route. RPBE has no dispersion term, so can put a state that dispersion binds, as it does a large adsorbed molecule, far too high. The methods' agreement is therefore also counted without it."}], "members": [{"member": "F", "r²SCAN+rVV10": 1.3, "CCSD(T) on a cluster": 1.47, "HSE06-D3(BJ)": 1.4, "rev-vdW-DF2": 1.11, "RPBE": 1.22, "ωB97M-V": 1.32}, {"member": "Cl", "r²SCAN+rVV10": 1.34, "HSE06-D3(BJ)": 1.4, "rev-vdW-DF2": 1.13, "RPBE": 1.26, "ωB97M-V": 1.4}], "agreement": {"margin": 0.03, "all methods but CCSD(T) on a cluster and RPBE": {"on_each_member's_sign": {"agree": 2, "disagree": 0}, "on_each_pair's_order": {"agree": 0, "disagree": 0, "too_close_to_tell": 1}}, "all methods": {"on_each_member's_sign": {"agree": 2, "disagree": 0}, "on_each_pair's_order": {"agree": 0, "disagree": 0, "too_close_to_tell": 1}}, "HSE06-D3(BJ) against r²SCAN+rVV10": {"on_each_member's_sign": {"agree": 2, "disagree": 0}, "on_each_pair's_order": {"agree": 0, "disagree": 0, "too_close_to_tell": 1}, "mean_difference": 0.08, "mean_absolute_difference_as_percent_of_the_mean_size": 6.1, "mean_absolute_difference_in_changes_between_members_as_percent_of_their_mean_size": 100.0}, "rev-vdW-DF2 against r²SCAN+rVV10": {"on_each_member's_sign": {"agree": 2, "disagree": 0}, "on_each_pair's_order": {"agree": 0, "disagree": 0, "too_close_to_tell": 1}, "mean_difference": -0.2, "mean_absolute_difference_as_percent_of_the_mean_size": 15.2, "mean_absolute_difference_in_changes_between_members_as_percent_of_their_mean_size": 50.0}, "ωB97M-V against r²SCAN+rVV10": {"on_each_member's_sign": {"agree": 2, "disagree": 0}, "on_each_pair's_order": {"agree": 1, "disagree": 0}, "mean_difference": 0.04, "mean_absolute_difference_as_percent_of_the_mean_size": 3.0, "mean_absolute_difference_in_changes_between_members_as_percent_of_their_mean_size": 100.0}, "RPBE against r²SCAN+rVV10": {"on_each_member's_sign": {"agree": 2, "disagree": 0}, "on_each_pair's_order": {"agree": 1, "disagree": 0}, "mean_difference": -0.08, "mean_absolute_difference_as_percent_of_the_mean_size": 6.1, "mean_absolute_difference_in_changes_between_members_as_percent_of_their_mean_size": 0.0}}}, {"quantity": "the largest rise on the whole way from the reactants to the products, any desorption included, in eV", "methods_and_checks": [{"for": ["F"], "about": "Plane-wave PAW DFT on slabs in the DFT code, with no zero-point terms. A learned potential proposed the structures, r²SCAN+rVV10 converged them, and any other method is a single point on those. Against seven measured activation energies of eliminations from silanes, halodisilanes and germanes in the gas, r²SCAN+rVV10 with zero-point terms was off by 0.18 eV on average (8%), and missed our mark on the changes between like reactions (0.28 eV off, or about 100% of their mean size). On those molecules ωB97M-V (7%) and CCSD(T) (5%) met our marks. Taking SiF₂, SiCl₂, GeCl₂ or GeBr₂ out of a whole dimer on a perfect (100) terrace needed about twice the energy that their measured desorption temperatures imply (2.1 eV or 93% more, for an assumed prefactor of 10¹⁴ per second), which missed our mark, so a real face probably loses them by another route. RPBE has no dispersion term, so can put a state that dispersion binds, as it does a large adsorbed molecule, far too high. The methods' agreement is therefore also counted without it. A value “on a cluster” is a hybrid's on the slab, corrected to the named method on a cluster that is cut from it, and so isn't independent of that hybrid's."}, {"for": ["Cl"], "about": "Plane-wave PAW DFT on slabs in the DFT code, with no zero-point terms. A learned potential proposed the structures, r²SCAN+rVV10 converged them, and any other method is a single point on those. Against seven measured activation energies of eliminations from silanes, halodisilanes and germanes in the gas, r²SCAN+rVV10 with zero-point terms was off by 0.18 eV on average (8%), and missed our mark on the changes between like reactions (0.28 eV off, or about 100% of their mean size). On those molecules ωB97M-V (7%) and CCSD(T) (5%) met our marks. Taking SiF₂, SiCl₂, GeCl₂ or GeBr₂ out of a whole dimer on a perfect (100) terrace needed about twice the energy that their measured desorption temperatures imply (2.1 eV or 93% more, for an assumed prefactor of 10¹⁴ per second), which missed our mark, so a real face probably loses them by another route. RPBE has no dispersion term, so can put a state that dispersion binds, as it does a large adsorbed molecule, far too high. The methods' agreement is therefore also counted without it."}], "members": [{"member": "F", "r²SCAN+rVV10": 1.3, "CCSD(T) on a cluster": 1.47, "HSE06-D3(BJ)": 1.4, "rev-vdW-DF2": 1.11, "RPBE": 1.22, "ωB97M-V": 1.32}, {"member": "Cl", "r²SCAN+rVV10": 1.46, "HSE06-D3(BJ)": 1.58, "rev-vdW-DF2": 1.17, "RPBE": 1.26, "ωB97M-V": 1.4}], "agreement": {"margin": 0.03, "all methods but CCSD(T) on a cluster and RPBE": {"on_each_member's_sign": {"agree": 2, "disagree": 0}, "on_each_pair's_order": {"agree": 1, "disagree": 0}}, "all methods": {"on_each_member's_sign": {"agree": 2, "disagree": 0}, "on_each_pair's_order": {"agree": 1, "disagree": 0}}, "HSE06-D3(BJ) against r²SCAN+rVV10": {"on_each_member's_sign": {"agree": 2, "disagree": 0}, "on_each_pair's_order": {"agree": 1, "disagree": 0}, "mean_difference": 0.11, "mean_absolute_difference_as_percent_of_the_mean_size": 8.0, "mean_absolute_difference_in_changes_between_members_as_percent_of_their_mean_size": 12.5}, "rev-vdW-DF2 against r²SCAN+rVV10": {"on_each_member's_sign": {"agree": 2, "disagree": 0}, "on_each_pair's_order": {"agree": 1, "disagree": 0}, "mean_difference": -0.24, "mean_absolute_difference_as_percent_of_the_mean_size": 17.4, "mean_absolute_difference_in_changes_between_members_as_percent_of_their_mean_size": 62.5}, "ωB97M-V against r²SCAN+rVV10": {"on_each_member's_sign": {"agree": 2, "disagree": 0}, "on_each_pair's_order": {"agree": 1, "disagree": 0}, "mean_difference": -0.02, "mean_absolute_difference_as_percent_of_the_mean_size": 2.9, "mean_absolute_difference_in_changes_between_members_as_percent_of_their_mean_size": 50.0}, "RPBE against r²SCAN+rVV10": {"on_each_member's_sign": {"agree": 2, "disagree": 0}, "on_each_pair's_order": {"agree": 1, "disagree": 0}, "mean_difference": -0.14, "mean_absolute_difference_as_percent_of_the_mean_size": 10.1, "mean_absolute_difference_in_changes_between_members_as_percent_of_their_mean_size": 75.0}}}, {"quantity": "the reaction energy, in eV", "methods_and_checks": [{"for": ["F"], "about": "Plane-wave PAW DFT on slabs in the DFT code, with no zero-point terms. A learned potential proposed the structures, r²SCAN+rVV10 converged them, and any other method is a single point on those. Against seven measured activation energies of eliminations from silanes, halodisilanes and germanes in the gas, r²SCAN+rVV10 with zero-point terms was off by 0.18 eV on average (8%), and missed our mark on the changes between like reactions (0.28 eV off, or about 100% of their mean size). On those molecules ωB97M-V (7%) and CCSD(T) (5%) met our marks. Taking SiF₂, SiCl₂, GeCl₂ or GeBr₂ out of a whole dimer on a perfect (100) terrace needed about twice the energy that their measured desorption temperatures imply (2.1 eV or 93% more, for an assumed prefactor of 10¹⁴ per second), which missed our mark, so a real face probably loses them by another route. RPBE has no dispersion term, so can put a state that dispersion binds, as it does a large adsorbed molecule, far too high. The methods' agreement is therefore also counted without it. A value “on a cluster” is a hybrid's on the slab, corrected to the named method on a cluster that is cut from it, and so isn't independent of that hybrid's."}, {"for": ["Cl"], "about": "Plane-wave PAW DFT on slabs in the DFT code, with no zero-point terms. A learned potential proposed the structures, r²SCAN+rVV10 converged them, and any other method is a single point on those. Against seven measured activation energies of eliminations from silanes, halodisilanes and germanes in the gas, r²SCAN+rVV10 with zero-point terms was off by 0.18 eV on average (8%), and missed our mark on the changes between like reactions (0.28 eV off, or about 100% of their mean size). On those molecules ωB97M-V (7%) and CCSD(T) (5%) met our marks. Taking SiF₂, SiCl₂, GeCl₂ or GeBr₂ out of a whole dimer on a perfect (100) terrace needed about twice the energy that their measured desorption temperatures imply (2.1 eV or 93% more, for an assumed prefactor of 10¹⁴ per second), which missed our mark, so a real face probably loses them by another route. RPBE has no dispersion term, so can put a state that dispersion binds, as it does a large adsorbed molecule, far too high. The methods' agreement is therefore also counted without it."}], "members": [{"member": "F", "r²SCAN+rVV10": 1.26, "CCSD(T) on a cluster": 1.09, "HSE06-D3(BJ)": 1.32, "rev-vdW-DF2": 0.94, "RPBE": 0.58, "ωB97M-V": 1.0}, {"member": "Cl", "r²SCAN+rVV10": 1.46, "HSE06-D3(BJ)": 1.58, "rev-vdW-DF2": 1.17, "RPBE": 0.68, "ωB97M-V": 1.27}], "agreement": {"margin": 0.03, "all methods but CCSD(T) on a cluster and RPBE": {"on_each_member's_sign": {"agree": 2, "disagree": 0}, "on_each_pair's_order": {"agree": 1, "disagree": 0}}, "all methods": {"on_each_member's_sign": {"agree": 2, "disagree": 0}, "on_each_pair's_order": {"agree": 1, "disagree": 0}}, "HSE06-D3(BJ) against r²SCAN+rVV10": {"on_each_member's_sign": {"agree": 2, "disagree": 0}, "on_each_pair's_order": {"agree": 1, "disagree": 0}, "mean_difference": 0.09, "mean_absolute_difference_as_percent_of_the_mean_size": 6.6, "mean_absolute_difference_in_changes_between_members_as_percent_of_their_mean_size": 30.0}, "rev-vdW-DF2 against r²SCAN+rVV10": {"on_each_member's_sign": {"agree": 2, "disagree": 0}, "on_each_pair's_order": {"agree": 1, "disagree": 0}, "mean_difference": -0.305, "mean_absolute_difference_as_percent_of_the_mean_size": 22.4, "mean_absolute_difference_in_changes_between_members_as_percent_of_their_mean_size": 15.0}, "ωB97M-V against r²SCAN+rVV10": {"on_each_member's_sign": {"agree": 2, "disagree": 0}, "on_each_pair's_order": {"agree": 1, "disagree": 0}, "mean_difference": -0.225, "mean_absolute_difference_as_percent_of_the_mean_size": 16.5, "mean_absolute_difference_in_changes_between_members_as_percent_of_their_mean_size": 35.0}, "RPBE against r²SCAN+rVV10": {"on_each_member's_sign": {"agree": 2, "disagree": 0}, "on_each_pair's_order": {"agree": 1, "disagree": 0}, "mean_difference": -0.73, "mean_absolute_difference_as_percent_of_the_mean_size": 53.7, "mean_absolute_difference_in_changes_between_members_as_percent_of_their_mean_size": 50.0}}}]}